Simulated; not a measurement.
{"formula": "ZrNb3", "space_group": "Immm", "property": "Bader charges", "method": {"name": "r²SCAN, with Bader's analysis of the density", "program": "our DFT code", "known_error": "In our tests on over 100 crystals, our DFT code's and VASP's mean charges of an element differed by 0.01 e in the median, and by about 0.3 e at most, in perchlorates, where our DFT code's match a calculation with all the electrons."}, "notes": ["Sites are numbered by element in the order of the structure's list, and are given only where an element's atoms differ by 0.05 e or more.", "A Bader charge is not an oxidation state: in a salt it's usually smaller, and in an alloy it also counts how the atoms share the space.", "Our own script averages the atoms' charges, and gives any maximum of the density on a bond between two like atoms of a non-metal or metalloid to those atoms.", "Electrons between the atoms, as in an electride, count as an atom's unless the density has a maximum there."], "values": {"mean_charges_e": {"Zr": 0.83, "Nb": -0.28}, "charges_of_unlike_sites_e": {"Nb1": -0.37, "Nb2": -0.23}, "mean_basin_volumes_Å3": {"Zr": 16.4, "Nb": 20.1}}, "structure": {"cell": {"a": 3.357, "b": 4.88, "c": 9.347}, "sites": [["Zr", "2a", 0, 0, 0], ["Nb", "2c", 0.5, 0.5, 0], ["Nb", "4j", 0.5, 0, 0.263]], "relaxed_in": "r²SCAN", "starting_structure": "a calculated one, made by putting other elements into a structure from the Materials Project or the Crystallography Open Database and relaxing it with the learned potential PET-OMat"}, "ground_state": {"method": "r²SCAN", "program": "our DFT code", "energy_above_hull_meV_per_atom": 72, "magnetic_order": "none"}, "run_times": {"this_property": ["Our DFT code, r²SCAN single point with Bader charges (4 atoms, 2,880 k-points): 25 s on 4 vCPUs (AMD EPYC)."]}}